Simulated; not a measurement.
{"material": "amorphous SiO₂/largely crystalline HfO₂ with an oxide layer of 75% Ta and 25% In", "family": "dipole layers between amorphous silica and largely crystalline hafnia", "design": {"dopant": "In", "codopant": "Ta", "share": 75}, "added_cations_1e14_per_cm2": {"In": 1.81, "Ta": 5.44}, "method": "Learned potentials made this structure. NEP89 quenched the two films, and PET-MAD relaxed them, and then, with every mass set to 25 u, melted the middle of the stack at 5000 K, held it at 3200 K for 4.5 ps, cooled it to 1400 K in 9 ps and then to 100 K, and relaxed it. r²SCAN at 500 eV (PAW, Γ point, dipole correction) then relaxed it for up to 12 steps, towards 0.12 eV/Å. Atoms tagged 0 stayed where the potentials put them, and those tagged 2 moved as one body. The undoped stacks' and crystalline oxides' values were calculated beforehand in the DFT code, with the same PAW files. A threshold shift is the vacuum step of a blank, which is the same stack with a layer of HfO₂, less this stack's.", "check_against_measurements": "This method missed its check: for six elements, differences between mean shifts were 0.32 V off, where 0.25 was allowed and predicting no change gives 0.44. That supports a large change's direction, and not its size. The other quantities are unchecked. No measured shift was compared for In.", "limits": "There is no silicon channel, gate metal or fixed charge, and the layer was put at the interface by hand. The potentials have no explicit long-range electrostatics. PET-MAD's energies favour large dipoles more than r²SCAN's do, so it probably exaggerates differences between layers. The slab's free faces can set its gap. The melt's height is fixed by an assumed volume for each oxide, which the added thickness mostly repeats.", "note": "This is one small glass. Its step scatters from glass to glass by 0.6 to 1.2 V, depending on the layer, so only the mean of many is a prediction. A state's shares are as the DFT code divides it among the atoms, and another division would give other shares.", "zero_of_the_shifts": "The blank only adds HfO₂ to HfO₂, which should shift nothing, yet its vacuum step lies 0.26 ± 0.05 V from that of the stack with no layer, for an unknown cause. So the zero of these shifts is unsure by about that much, and those from the blank were mostly more negative than the measured ones. This layer's mean shift is negative from the blank and positive from the stack with no layer, so the calculation doesn't show which way it moves a threshold.", "threshold_shift_of_all_cells_V": {"mean": -0.148, "standard_error": 0.063, "cells": 125, "mean_from_the_stack_with_no_layer": 0.108}, "r2SCAN": {"vacuum_step_hafnia_less_silica_eV": -0.066, "slab_gap_eV": 3.487, "highest_filled_state_shares": {"Si": 0.0, "O": 0.95, "Hf": 0.05, "Ta": 0.0, "In": 0.0}, "lowest_empty_state_shares": {"Si": 0.42, "O": 0.56, "Hf": 0.0, "Ta": 0.0, "In": 0.01}, "threshold_shift_V": -0.896, "largest_force_left_eV_per_angstrom": 0.118, "dopants": {"In": {"effective_coordination_number": 4.52, "oxygen_bond_angstrom": 2.108, "share_of_its_oxygens_on_Si": 0.4, "share_of_its_oxygens_on_Hf": 0.5}, "Ta": {"effective_coordination_number": 5.33, "oxygen_bond_angstrom": 1.957, "share_of_its_oxygens_on_Si": 0.1, "share_of_its_oxygens_on_Hf": 0.77}}, "Si_O_Si_bridges": 43, "oxygens_on_one_Si": 9, "O_O_bonds": 0}, "structure_from_the_learned_potentials": {"cell_angstrom": [10.5, 10.5, 29.0], "elements": "Si O Si O O Si Si O Si O O O O Si O Si O O O O Si O Si O O Si Si Si O O O O Si O O Si O O O Si O O O Si O Si O O O O O O O Si Si O O O O O O O Si Si Si O Si O O Si O O Hf Hf Hf Hf Hf O O O Hf Hf O Hf Hf O O O O O O Hf O O O O O O Hf Hf O Hf O O O O O O Hf O O O Hf O Hf O Hf Hf O O O O O Hf O Hf O O O O O Hf Hf O Hf Hf O O O O O O O O Ta O O O O O O Ta O O Ta In O O O O O O Ta Ta O O O O Ta In", "tags": "11110010100100000000010111100001010100101010001010110011000111111111001122212222211122112112121211111212111212122212112122121212122112212111212211111111111111111111111111", "positions_angstrom": [[7.096, 4.794, 8.852], [5.108, 2.415, 11.463], [3.147, 0.834, 13.76], [7.738, 7.569, 16.475], [0.617, 8.298, 5.495], [5.634, 7.336, 8.176], [5.285, 4.0, 11.18], [6.863, 6.361, 8.625], [10.071, 8.216, 11.352], [8.092, 10.269, 7.571], [0.619, 5.64, 5.631], [5.082, 7.896, 9.531], [3.835, 1.949, 5.005], [0.667, 4.243, 6.461], [4.625, 6.351, 7.35], [8.202, 0.136, 5.977], [4.425, 3.103, 7.246], [7.179, 9.641, 5.165], [0.771, 4.534, 8.059], [8.822, 2.155, 8.205], [4.677, 1.736, 8.084], [5.818, 4.163, 9.637], [8.435, 2.931, 6.838], [2.679, 8.918, 9.151], [6.369, 4.466, 12.254], [2.973, 6.232, 11.649], [4.175, 1.193, 10.924], [1.352, 7.004, 6.091], [7.817, 1.752, 5.854], [5.42, 7.312, 5.003], [9.778, 3.491, 6.138], [4.314, 1.78, 14.453], [3.579, 0.453, 5.648], [9.475, 0.825, 12.398], [2.006, 3.444, 6.028], [3.911, 8.745, 10.208], [9.753, 10.49, 5.496], [1.272, 7.04, 7.724], [3.481, 7.767, 11.428], [5.799, 8.831, 5.57], [4.606, 10.152, 10.587], [2.869, 7.014, 5.542], [3.136, 0.958, 12.124], [7.788, 0.97, 8.62], [6.238, 1.427, 8.408], [0.658, 9.84, 5.993], [8.32, 4.73, 9.923], [2.009, 0.063, 5.438], [0.16, 4.275, 10.639], [0.725, 9.852, 7.602], [8.031, 0.639, 10.144], [8.654, 8.997, 11.437], [3.978, 0.544, 7.226], [3.627, 3.347, 5.85], [9.288, 5.066, 11.177], [0.19, 8.43, 9.82], [5.976, 8.555, 7.162], [4.214, 4.76, 5.252], [7.401, 4.099, 7.362], [3.287, 9.756, 14.259], [9.71, 6.607, 11.291], [3.773, 1.799, 9.452], [7.445, 4.423, 13.433], [1.038, 4.993, 9.548], [8.248, 0.069, 11.653], [4.018, 4.991, 11.444], [1.201, 8.574, 8.588], [8.863, 4.5, 12.615], [4.566, 9.791, 5.087], [4.319, 6.324, 5.747], [5.677, 9.945, 15.598], [2.118, 5.946, 10.152], [6.828, 4.364, 22.465], [9.415, 2.611, 23.564], [4.165, 9.613, 23.556], [2.64, 7.667, 18.443], [9.417, 9.611, 23.561], [8.268, 0.864, 23.989], [5.419, 6.112, 21.98], [2.697, 6.113, 22.176], [1.581, 4.364, 22.467], [5.156, 6.085, 19.872], [3.984, 4.297, 20.052], [7.639, 0.971, 18.633], [9.414, 6.11, 23.563], [5.459, 4.367, 23.94], [9.126, 0.742, 19.963], [1.303, 7.759, 20.219], [0.209, 7.866, 23.93], [4.001, 7.805, 20.085], [7.353, 1.352, 16.459], [1.582, 7.864, 22.46], [10.139, 7.15, 15.12], [8.267, 4.364, 23.991], [9.019, 6.091, 18.531], [0.208, 4.359, 23.937], [9.008, 2.662, 18.041], [6.842, 9.641, 18.485], [4.0, 2.99, 16.138], [10.427, 2.385, 19.787], [1.315, 0.886, 20.415], [6.83, 7.859, 22.461], [3.902, 2.692, 18.13], [2.694, 2.616, 22.18], [6.405, 0.853, 20.316], [2.193, 6.223, 13.025], [6.569, 4.52, 20.349], [0.17, 2.606, 21.981], [5.037, 2.511, 19.89], [7.949, 6.11, 22.17], [7.948, 4.579, 16.637], [5.416, 2.622, 21.98], [6.832, 0.864, 22.462], [2.694, 9.614, 22.168], [0.111, 9.642, 19.707], [5.458, 0.865, 23.928], [10.416, 0.586, 14.126], [5.192, 9.488, 19.794], [8.268, 7.857, 23.989], [6.476, 6.105, 18.21], [7.944, 2.616, 22.175], [3.018, 7.868, 23.987], [9.523, 8.986, 17.782], [4.165, 2.615, 23.566], [3.171, 0.564, 16.726], [1.579, 0.864, 22.462], [3.84, 5.971, 18.273], [3.018, 0.862, 23.987], [9.382, 4.169, 20.089], [0.167, 9.615, 21.976], [5.459, 7.864, 23.932], [7.919, 7.813, 18.642], [7.885, 4.415, 18.773], [3.018, 4.367, 23.997], [4.166, 6.114, 23.566], [10.489, 6.121, 19.913], [5.417, 9.61, 21.973], [3.936, 0.708, 19.673], [6.544, 2.695, 18.593], [6.543, 7.783, 20.262], [0.174, 6.109, 21.983], [0.51, 9.56, 15.289], [0.208, 0.859, 23.935], [7.941, 9.611, 22.179], [8.444, 2.822, 16.104], [2.533, 4.144, 16.602], [4.347, 8.946, 17.923], [2.518, 7.932, 16.273], [1.953, 9.543, 18.696], [9.927, 2.198, 15.242], [0.528, 8.674, 12.552], [2.32, 0.929, 18.368], [1.703, 1.405, 14.134], [7.147, 5.706, 14.375], [4.089, 9.152, 16.022], [1.489, 7.786, 14.272], [5.08, 7.358, 15.726], [0.397, 0.741, 18.193], [7.446, 3.059, 14.354], [1.407, 4.52, 20.301], [5.32, 4.435, 16.054], [6.862, 0.285, 12.449], [2.553, 4.469, 18.584], [6.36, 6.085, 16.085], [1.509, 2.78, 18.555], [8.588, 10.006, 14.787], [9.31, 8.03, 20.102], [1.325, 6.003, 18.304], [9.36, 8.62, 15.874], [6.742, 0.622, 14.407]]}, "structure_after_r2SCAN": {"cell_angstrom": [10.5, 10.5, 29.0], "elements": "Si O Si O O Si Si O Si O O O O Si O Si O O O O Si O Si O O Si Si Si O O O O Si O O Si O O O Si O O O Si O Si O O O O O O O Si Si O O O O O O O Si Si Si O Si O O Si O O Hf Hf Hf Hf Hf O O O Hf Hf O Hf Hf O O O O O O Hf O O O O O O Hf Hf O Hf O O O O O O Hf O O O Hf O Hf O Hf Hf O O O O O Hf O Hf O O O O O Hf Hf O Hf Hf O O O O O O O O Ta O O O O O O Ta O O Ta In O O O O O O Ta Ta O O O O Ta In", "tags": "11110010100100000000010111100001010100101010001010110011000111111111001122212222211122112112121211111212111212122212112122121212122112212111212211111111111111111111111111", "positions_angstrom": [[7.08, 4.782, 8.838], [4.932, 2.369, 11.444], [2.994, 0.401, 13.573], [7.4, 7.113, 16.236], [0.617, 8.298, 5.495], [5.634, 7.336, 8.176], [5.26, 3.916, 11.086], [6.863, 6.361, 8.625], [9.969, 8.147, 11.259], [8.092, 10.269, 7.571], [0.619, 5.64, 5.631], [5.074, 7.855, 9.538], [3.835, 1.949, 5.005], [0.667, 4.243, 6.461], [4.625, 6.351, 7.35], [8.202, 0.136, 5.977], [4.425, 3.103, 7.246], [7.179, 9.641, 5.165], [0.771, 4.534, 8.059], [8.822, 2.155, 8.205], [4.677, 1.736, 8.084], [5.77, 4.104, 9.537], [8.435, 2.931, 6.838], [2.682, 8.884, 9.115], [6.501, 4.26, 11.998], [2.974, 6.16, 11.567], [4.067, 1.122, 10.863], [1.352, 7.004, 6.091], [7.817, 1.752, 5.854], [5.42, 7.312, 5.003], [9.778, 3.491, 6.138], [4.25, 1.23, 14.258], [3.579, 0.453, 5.648], [9.339, 0.61, 12.362], [2.006, 3.444, 6.028], [3.888, 8.699, 10.19], [9.753, 10.49, 5.496], [1.272, 7.04, 7.724], [3.429, 7.716, 11.396], [5.799, 8.831, 5.57], [4.589, 10.118, 10.504], [2.869, 7.014, 5.542], [2.954, 0.753, 11.964], [7.788, 0.97, 8.62], [6.238, 1.427, 8.408], [0.658, 9.84, 5.993], [8.329, 4.665, 9.867], [2.009, 0.063, 5.438], [0.19, 4.192, 10.624], [0.725, 9.852, 7.602], [8.012, 0.607, 10.122], [8.518, 8.848, 11.264], [3.978, 0.544, 7.226], [3.627, 3.347, 5.85], [9.305, 4.979, 11.119], [0.197, 8.436, 9.808], [5.976, 8.555, 7.162], [4.214, 4.76, 5.252], [7.401, 4.099, 7.362], [3.079, 9.309, 13.976], [9.737, 6.525, 11.152], [3.709, 1.778, 9.403], [7.462, 4.202, 13.264], [1.066, 4.917, 9.548], [8.121, -0.088, 11.58], [4.086, 4.979, 11.438], [1.198, 8.562, 8.572], [8.921, 4.432, 12.564], [4.566, 9.791, 5.087], [4.319, 6.324, 5.747], [5.446, 9.342, 15.424], [2.197, 5.849, 10.062], [6.407, 3.823, 22.147], [8.994, 2.07, 23.245], [3.744, 9.072, 23.238], [2.265, 7.15, 18.194], [8.996, 9.07, 23.243], [7.847, 0.323, 23.671], [4.998, 5.571, 21.662], [2.276, 5.572, 21.858], [1.16, 3.823, 22.149], [4.752, 5.564, 19.569], [3.561, 3.763, 19.731], [7.312, 0.444, 18.344], [8.993, 5.569, 23.245], [5.038, 3.826, 23.622], [8.76, 0.259, 19.698], [0.915, 7.23, 19.927], [-0.213, 7.325, 23.611], [3.601, 7.286, 19.807], [7.086, 0.908, 16.133], [1.16, 7.323, 22.142], [9.805, 6.733, 14.824], [7.846, 3.823, 23.673], [8.63, 5.588, 18.25], [-0.213, 3.818, 23.619], [8.698, 2.189, 17.784], [6.468, 9.139, 18.209], [3.626, 2.591, 15.784], [10.105, 1.905, 19.469], [0.942, 0.346, 20.094], [6.409, 7.318, 22.143], [3.68, 2.267, 17.709], [2.273, 2.075, 21.862], [6.016, 0.331, 19.999], [2.043, 6.038, 12.832], [6.127, 3.969, 20.022], [-0.251, 2.065, 21.663], [4.682, 2.019, 19.547], [7.528, 5.569, 21.851], [7.578, 4.077, 16.395], [4.994, 2.081, 21.662], [6.41, 0.323, 22.144], [2.273, 9.073, 21.85], [-0.305, 9.141, 19.417], [5.036, 0.324, 23.61], [10.311, 0.126, 14.023], [4.824, 8.991, 19.503], [7.847, 7.316, 23.671], [6.09, 5.6, 17.911], [7.523, 2.074, 21.857], [2.597, 7.326, 23.668], [9.091, 8.578, 17.549], [3.744, 2.074, 23.248], [2.85, -0.041, 16.445], [1.158, 0.322, 22.144], [3.468, 5.459, 17.962], [2.597, 0.321, 23.669], [8.974, 3.665, 19.83], [-0.254, 9.074, 21.658], [5.038, 7.323, 23.614], [7.536, 7.315, 18.378], [7.51, 3.89, 18.498], [2.596, 3.826, 23.679], [3.745, 5.573, 23.247], [10.092, 5.594, 19.608], [4.996, 9.068, 21.655], [3.555, 0.219, 19.313], [6.232, 2.156, 18.294], [6.137, 7.252, 19.953], [-0.247, 5.568, 21.664], [0.214, 9.121, 15.271], [-0.213, 0.318, 23.617], [7.52, 9.07, 21.861], [8.215, 2.364, 15.83], [2.123, 3.7, 16.279], [3.992, 8.412, 17.675], [2.225, 7.423, 16.009], [1.498, 8.995, 18.344], [9.777, 1.702, 15.143], [0.323, 8.615, 12.549], [1.939, 0.354, 18.046], [1.61, 1.021, 14.077], [6.973, 5.42, 14.188], [3.795, 8.649, 15.781], [1.183, 7.396, 14.15], [4.744, 6.852, 15.431], [-0.002, 0.271, 17.905], [7.46, 2.787, 14.055], [0.97, 3.926, 19.948], [4.96, 3.996, 15.645], [6.688, 0.075, 12.286], [2.176, 3.965, 18.242], [6.03, 5.608, 15.84], [1.256, 2.215, 18.244], [8.331, 9.53, 14.486], [8.92, 7.51, 19.824], [0.946, 5.5, 18.01], [8.994, 8.169, 15.63], [6.41, 0.105, 14.245]]}, "run_times": ["melt and quench of 2 cells with the learned potential PET-MAD, 64 runs (170 atoms): 2,376 to 5,275 s each on 4 vCPUs (AMD EPYC, Intel Xeon).", "r²SCAN relaxation, 128 runs (170 atoms): 103 to 959 s each on 16 vCPUs (AMD EPYC, Intel Xeon).", "HSE06 single point, 4 runs (170 atoms): 453 to 756 s each on 16 vCPUs (AMD EPYC, Intel Xeon)."]}